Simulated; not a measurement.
{"formula": "CsHgIBr2", "space_group": "P2_1/m", "property": "spin–orbit splittings at the band edges", "method": {"name": "r²SCAN with spin–orbit coupling", "program": "dft", "known_error": "In our tests on 11 semiconductors with no atom heavier than tellurium, r²SCAN's split-off energies were typically 5% under the measured ones (in Carrier and Wei, arXiv:cond-mat/0403409), while its gaps are usually too narrow, and its spin splittings have had only one test against measurement (Sakano et al., arXiv:1205.3005)."}, "notes": ["The bands, and so the gap, were made self-consistent with spin–orbit coupling, with no atom moved.", "The crystal has an inversion, which with time reversal keeps every level twofold, so no band's spins are split.", "The remaining notes are on the crystal's structure and ground state.", "The gap of a halide in r²SCAN+rVV10 is typically 25 to 35% too narrow, by our tests.", "With spin–orbit coupling a gap in r²SCAN+rVV10 is usually too narrow, so it needn't be nearer the real one than the gap without."], "caution": "The crystal's structure or ground state is in some doubt; see the notes after the results.", "structure": {"cell": {"a": 7.879, "b": 6.153, "c": 7.676, "beta": 92.01}, "sites": [["Cs", "2e", 0.2204, 0.25, 0.2405], ["Hg", "2e", 0.4248, 0.25, 0.7529], ["I", "2e", 0.0862, 0.25, 0.733], ["Br", "2e", 0.6462, 0.25, 0.0161], ["Br", "2e", 0.643, 0.25, 0.5032]], "relaxed_in": "r²SCAN+rVV10", "starting_structure": "a calculated one from the Alexandria database"}, "values": {"r²SCAN_gap_without_the_coupling_eV": 2.52, "r²SCAN_gap_with_the_coupling_eV": 2.38, "valence_top_at": "Γ", "conduction_bottom_at": "Γ", "valence_spin_splitting_meV": 0, "valence_spin_splitting_coefficient_α_eV_Å": 0, "conduction_spin_splitting_meV": 0, "conduction_spin_splitting_coefficient_α_eV_Å": 0}, "ground_state": {"method": "r²SCAN+rVV10", "program": "dft", "energy_above_hull_meV_per_atom": 13, "magnetic_order": "none"}, "notes_on_the_results": {"notes": ["Without the coupling, neither edge is a threefold level that lies clear of the other bands, so no split-off energy is given.", "The remaining notes are on the crystal's structure and ground state.", "The crystal's relaxation moved far from the starting structure."]}, "run_times": {"this_property": ["r²SCAN single point, 2 runs (10 atoms): 12 s (32 k-points) and 35 s (120 k-points) on 4 vCPUs (Intel Xeon).", "r²SCAN single point with band energies (10 atoms, 32 k-points, bands at 72 k-points): 13 s on 16 vCPUs (Intel Xeon).", "r²SCAN single point with band energies (10 atoms, 32 k-points, bands at 5 k-points): 11 s on 4 vCPUs (Intel Xeon).", "r²SCAN+SOC single point with band energies (10 atoms, 32 k-points, with a search for the band edges over many further k-points): 16 s on 16 vCPUs (Intel Xeon).", "Together these used 12 vCPU-minutes."]}}